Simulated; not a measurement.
{"material": "PtPb₄ on Si(110)", "family": "metallic compounds on silicon and germanium", "design": {"semiconductor": "Si", "face": "(110)", "contact": "PtPb4"}, "name": "PtPb₄ on Si(110)", "semiconductor": "Si", "semiconductor_face": "(110)", "contact": "PtPb4", "contact_structure": "relaxed from COD 1539051", "contact_space_group": "P4/nbm", "spin": "none, so any magnetic order is left out", "terminating_element": null, "segregated_element": null, "method": "Periodic cells of alternating semiconductor and contact, each with two interfaces and its own orientation of the contact, which takes the strain. The learned potential PET-MAD chose each cell's endings and arrangement. Our DFT code then relaxed all but the semiconductor's middle in r²SCAN (PAW, 480 eV). A barrier joins r²SCAN's Fermi level to the bulk's HSE06 band edges through the electrostatic potential in that middle, with spin–orbit coupling in the valence edge. It and the interface energy are means of the cell's two interfaces. The interface energy is against the bulk semiconductor and the strained contact, whose strain energy is the learned potential's, at the chemical potentials given, which are in the middle of any range that is left free, and against the pure element for any added atoms. That with no reservoir has each cell at the potentials that favour it least, of those that the two crystals allow. A relaxation has settled once its forces are under 0.12 eV/Å and the next step promises under 0.03 eV, or once they are under 0.35 eV/Å and two steps have gained under 0.03 eV.", "check_against_measurements": {"summary": "This method failed its comparison with measurements on such contacts. Against published barriers of 12 compound contacts on Si and Ge, half of them sputtered nitrides and most with one reading, it was 0.30 eV off (root mean square). The difference between two contacts was 0.36 eV off, which is worse than the 0.26 eV of predicting none, and had the right sign in only 7 of 18 pairs that differ by 0.2 eV or more. Three of the nitrides, including the worst miss, had an amorphous layer at the interface, which the calculation lacks, but it fails without them too. SiGe and interface energies are unchecked. So these values are this method's, and aren't known to be a real contact's.", "properties": {}}, "notes": ["with one cell, the barrier is that of the arrangement found, and another search could give a different one", "every interface is clean and at 0 K; the search lets the outer 3 to 4 Å of each crystal mix, which for a reactive metal can take up most or all of the contact, as that may be only 11 Å thick", "the search is short and can miss the lowest arrangement, and the barriers have no image lowering or band bending", "the k-mesh is shifted to leave out the zone's centre, so states at a band's very edge aren't sampled; a negative barrier means that the Fermi level lies in the band, and its size is rough", "VASP supplied the band edges' small steps from the k-mesh to the true extrema, and the spin–orbit shift"], "electron_barrier_eV": 0.66, "hole_barrier_eV": 0.45, "hse06_band_gap_eV": 1.12, "interface_energy_J_per_m2": 0.64, "interface_energy_with_no_reservoir_J_per_m2": 0.74, "values_are": "means over the cells", "cells_without_a_result": 0, "barrier_standard_error_eV": 0.14, "barrier_standard_error_is": "from the 0.14 eV by which such a contact's cells usually scatter", "chemical_potentials_against_the_elements_eV": {"Si": 0.0, "Pt": -0.42, "Pb": -0.1}, "cells": [{"contact_face": "(101)", "contact_strains_percent": [3.8, -1.2], "area_angstrom2": 62.8, "formula": "Pb28Pt9Si84", "electron_barrier_eV": 0.66, "hole_barrier_eV": 0.45, "interface_energy_J_per_m2": 0.64, "k_mesh": [4, 4, 1], "largest_force_eV_per_angstrom": 0.057, "relaxation_settled": true, "thickest_mixed_layer_angstrom": 0.0, "contact_atoms": 37, "contact_atoms_over_3.6_angstrom_from_the_semiconductors": 25, "structure_from_the_learned_potential": {"lattice_angstrom": [[3.846, 5.44, 0.0], [-7.693, 5.44, 0.0], [2.94, 0.045, 43.213]], "species": ["Pb", "Pb", "Pt", "Pb", "Pb", "Pb", "Pb", "Pt", "Pb", "Pb", "Si", "Si", "Si", "Si", "Si", "Si", "Si", "Si", "Si", "Si", "Si", "Si", "Si", "Si", "Si", "Si", "Si", "Si", "Si", "Si", "Si", "Si", "Si", "Si", "Si", "Si", "Si", "Si", "Si", "Si", "Si", "Si", "Si", "Si", "Si", "Si", "Si", "Si", "Si", "Si", "Si", "Si", "Si", "Si", "Si", "Si", "Si", "Si", "Si", "Si", "Si", "Si", "Si", "Si", "Si", "Si", "Si", "Si", "Si", "Si", "Si", "Si", "Si", "Si", "Si", "Si", "Si", "Si", "Si", "Si", "Si", "Si", "Si", "Si", "Si", "Si", "Si", "Si", "Si", "Si", "Si", "Si", "Si", "Si", "Pt", "Pt", "Pb", "Pb", "Pt", "Pb", "Pb", "Pb", "Pb", "Pt", "Pb", "Pb", "Pb", "Pb", "Pt", "Pb", "Pb", "Pb", "Pb", "Pt", "Pb", "Pb", "Pb", "Pb", "Pt", "Pb", "Pb"], "cartesian_positions_angstrom": [[0.763, 6.454, -16.45], [-4.984, 6.437, -16.231], [-2.066, 5.854, -15.909], [-0.594, 3.295, -15.736], [-2.507, 8.706, -15.589], [2.254, 4.309, -14.232], [-3.546, 4.126, -14.205], [-1.966, 1.684, -13.843], [-6.878, 6.383, -13.435], [-0.783, 6.204, -13.329], [-1.888, 2.628, -11.664], [-3.766, 9.507, -11.658], [1.864, 2.812, -11.55], [-1.845, 8.116, -11.538], [-0.081, 4.139, -11.504], [-3.785, 4.029, -11.47], [-3.825, 10.844, -9.68], [1.948, 6.774, -9.678], [-5.78, 6.827, -9.648], [-3.838, 5.488, -9.64], [-1.911, 6.828, -9.586], [-0.004, 5.458, -9.577], [-1.915, 2.709, -7.738], [-3.834, 4.094, -7.718], [-3.841, 9.53, -7.711], [-5.764, 8.161, -7.699], [0.004, 4.074, -7.682], [-1.917, 8.182, -7.675], [-1.917, 6.804, -5.766], [-5.763, 6.798, -5.774], [-1.924, 1.369, -5.786], [-3.837, 5.439, -5.776], [-0.002, 0.004, -5.778], [0.003, 5.44, -5.765], [-3.846, 4.08, -3.846], [-3.846, 9.519, -3.846], [0.0, 4.08, -3.846], [-1.923, 8.159, -3.846], [1.923, 2.72, -3.846], [-1.923, 2.72, -3.846], [-1.923, 6.8, -1.923], [-5.77, 6.8, -1.923], [-1.923, 1.36, -1.923], [-3.846, 5.44, -1.923], [0.0, 0.0, -1.923], [0.0, 5.44, -1.923], [-3.846, 4.08, 0.0], [-3.846, 9.519, 0.0], [0.0, 4.08, 0.0], [-1.923, 8.159, 0.0], [1.923, 2.72, 0.0], [-1.923, 2.72, 0.0], [-1.923, 6.8, 1.923], [-5.77, 6.8, 1.923], [-1.923, 1.36, 1.923], [-3.846, 5.44, 1.923], [0.0, 0.0, 1.923], [0.0, 5.44, 1.923], [-3.846, 4.08, 3.846], [-3.846, 9.519, 3.846], [0.0, 4.08, 3.846], [-1.923, 8.159, 3.846], [1.923, 2.72, 3.846], [-1.923, 2.72, 3.846], [-1.925, 6.81, 5.785], [-5.776, 6.776, 5.746], [-1.923, 1.36, 5.772], [-3.842, 5.43, 5.794], [-0.012, -0.015, 5.782], [-0.004, 5.447, 5.757], [1.9, 2.686, 7.656], [0.0, 4.084, 7.666], [-1.914, 2.716, 7.701], [-1.93, 8.176, 7.718], [-3.882, 9.497, 7.712], [-3.83, 4.079, 7.743], [-5.8, 6.687, 9.514], [-0.006, 5.476, 9.562], [-1.933, 1.386, 9.652], [3.794, 5.386, 9.666], [-1.912, 6.846, 9.665], [-3.82, 5.443, 9.69], [-5.838, 8.039, 11.369], [0.024, 4.083, 11.429], [-1.934, 2.812, 11.56], [-3.917, 9.378, 11.562], [-1.863, 8.174, 11.644], [-3.846, 4.204, 11.727], [0.217, 5.336, 13.401], [-1.817, 1.458, 13.456], [-5.717, 6.996, 13.465], [-1.75, 6.868, 13.618], [2.988, 4.67, 13.657], [-3.759, 5.612, 13.746], [1.237, 3.507, 14.609], [0.127, 0.956, 14.819], [-2.478, 9.2, 15.591], [0.485, 7.604, 15.661], [-3.646, 4.905, 16.016], [-0.811, 4.403, 16.328], [-5.405, 7.051, 16.546], [-0.727, 1.443, 17.836], [-2.525, 6.822, 18.048], [0.287, 6.323, 18.253], [1.827, 3.912, 18.682], [-3.981, 3.768, 18.688], [-2.988, 10.135, 20.12], [-1.071, 4.655, 20.26], [0.449, 2.131, 20.462], [-4.364, 6.981, 20.819], [1.441, 7.014, 20.848], [-4.258, 4.016, 22.414], [1.577, 3.978, 22.415], [-3.252, 8.85, 22.748], [-1.758, 6.338, 23.066], [0.217, 0.846, 23.076], [1.13, 7.237, 24.678], [-4.632, 7.157, 24.677], [-3.116, 4.655, 25.042], [-0.223, 4.149, 25.224], [-2.12, 9.489, 25.362]]}, "structure_relaxed_in_r2scan": {"lattice_angstrom": [[3.846, 5.44, 0.0], [-7.693, 5.44, 0.0], [2.999, 0.029, 43.096]], "species": ["Pb", "Pb", "Pt", "Pb", "Pb", "Pb", "Pb", "Pt", "Pb", "Pb", "Si", "Si", "Si", "Si", "Si", "Si", "Si", "Si", "Si", "Si", "Si", "Si", "Si", "Si", "Si", "Si", "Si", "Si", "Si", "Si", "Si", "Si", "Si", "Si", "Si", "Si", "Si", "Si", "Si", "Si", "Si", "Si", "Si", "Si", "Si", "Si", "Si", "Si", "Si", "Si", "Si", "Si", "Si", "Si", "Si", "Si", "Si", "Si", "Si", "Si", "Si", "Si", "Si", "Si", "Si", "Si", "Si", "Si", "Si", "Si", "Si", "Si", "Si", "Si", "Si", "Si", "Si", "Si", "Si", "Si", "Si", "Si", "Si", "Si", "Si", "Si", "Si", "Si", "Si", "Si", "Si", "Si", "Si", "Si", "Pt", "Pt", "Pb", "Pb", "Pt", "Pb", "Pb", "Pb", "Pb", "Pt", "Pb", "Pb", "Pb", "Pb", "Pt", "Pb", "Pb", "Pb", "Pb", "Pt", "Pb", "Pb", "Pb", "Pb", "Pt", "Pb", "Pb"], "cartesian_positions_angstrom": [[0.765, 6.486, -16.446], [-4.975, 6.439, -16.249], [-2.052, 5.831, -15.862], [-0.558, 3.335, -15.744], [-2.505, 8.718, -15.556], [2.262, 4.324, -14.174], [-3.59, 4.15, -14.173], [-1.982, 1.713, -13.843], [-6.857, 6.394, -13.461], [-0.8, 6.205, -13.311], [-1.89, 2.633, -11.657], [-3.77, 9.458, -11.65], [1.864, 2.802, -11.52], [-1.832, 8.117, -11.514], [-0.084, 4.124, -11.49], [-3.781, 4.035, -11.445], [-3.828, 10.821, -9.676], [1.955, 6.76, -9.683], [-5.795, 6.813, -9.627], [-3.844, 5.493, -9.618], [-1.91, 6.821, -9.568], [-0.003, 5.456, -9.576], [-1.914, 2.703, -7.748], [-3.834, 4.089, -7.715], [-3.842, 9.519, -7.706], [-5.768, 8.157, -7.695], [0.004, 4.072, -7.683], [-1.917, 8.179, -7.668], [-1.916, 6.801, -5.762], [-5.763, 6.795, -5.771], [-1.925, 1.371, -5.79], [-3.836, 5.434, -5.775], [-0.004, 0.004, -5.778], [0.003, 5.438, -5.766], [-3.846, 4.08, -3.846], [-3.846, 9.519, -3.846], [0.0, 4.08, -3.846], [-1.923, 8.159, -3.846], [1.923, 2.72, -3.846], [-1.923, 2.72, -3.846], [-1.923, 6.8, -1.923], [-5.77, 6.8, -1.923], [-1.923, 1.36, -1.923], [-3.846, 5.44, -1.923], [0.0, 0.0, -1.923], [0.0, 5.44, -1.923], [-3.846, 4.08, 0.0], [-3.846, 9.519, 0.0], [0.0, 4.08, 0.0], [-1.923, 8.159, 0.0], [1.923, 2.72, 0.0], [-1.923, 2.72, 0.0], [-1.923, 6.8, 1.923], [-5.77, 6.8, 1.923], [-1.923, 1.36, 1.923], [-3.846, 5.44, 1.923], [0.0, 0.0, 1.923], [0.0, 5.44, 1.923], [-3.846, 4.08, 3.846], [-3.846, 9.519, 3.846], [0.0, 4.08, 3.846], [-1.923, 8.159, 3.846], [1.923, 2.72, 3.846], [-1.923, 2.72, 3.846], [-1.927, 6.816, 5.79], [-5.775, 6.781, 5.751], [-1.923, 1.363, 5.775], [-3.841, 5.431, 5.795], [-0.012, -0.013, 5.781], [-0.006, 5.448, 5.758], [1.901, 2.693, 7.662], [-0.0, 4.088, 7.67], [-1.916, 2.717, 7.708], [-1.929, 8.181, 7.728], [-3.878, 9.504, 7.715], [-3.831, 4.086, 7.748], [-5.798, 6.7, 9.525], [-0.011, 5.485, 9.562], [-1.931, 1.389, 9.661], [3.802, 5.393, 9.664], [-1.92, 6.849, 9.672], [-3.827, 5.442, 9.697], [-5.851, 8.065, 11.38], [0.01, 4.096, 11.424], [-1.944, 2.819, 11.568], [-3.898, 9.379, 11.554], [-1.857, 8.155, 11.664], [-3.86, 4.209, 11.732], [0.249, 5.311, 13.408], [-1.807, 1.455, 13.467], [-5.705, 7.066, 13.494], [-1.746, 6.819, 13.64], [3.081, 4.679, 13.669], [-3.803, 5.621, 13.73], [1.316, 3.562, 14.692], [0.113, 1.027, 14.859], [-2.486, 9.222, 15.627], [0.437, 7.613, 15.621], [-3.65, 4.913, 15.994], [-0.844, 4.366, 16.328], [-5.343, 7.048, 16.556], [-0.715, 1.427, 17.817], [-2.519, 6.832, 18.114], [0.277, 6.328, 18.166], [1.77, 3.913, 18.666], [-3.969, 3.782, 18.658], [-3.013, 10.099, 20.02], [-1.136, 4.64, 20.296], [0.364, 2.131, 20.449], [-4.418, 6.985, 20.825], [1.366, 7.0, 20.799], [-4.231, 4.062, 22.342], [1.549, 4.02, 22.392], [-3.227, 8.872, 22.672], [-1.709, 6.342, 23.024], [0.248, 0.862, 23.049], [1.146, 7.166, 24.625], [-4.62, 7.149, 24.593], [-3.086, 4.616, 24.949], [-0.194, 4.062, 25.155], [-2.099, 9.461, 25.313]]}}], "notes_on_the_results": {"notes": ["the search could add or remove atoms at the chemical potentials given, as if from a reservoir, and the interface energy includes what that gained; had the two crystals been their only source, with pure elements left over, the same cells would give 0.74 J/m², or less if those elements reacted in turn"]}, "run_times": ["structure search with the learned potential PET-MAD (121 atoms): 748 s on 16 vCPUs (AMD EPYC).", "r²SCAN relaxation in our DFT code (121 atoms): 107 s on 16 vCPUs (Intel Xeon).", "r²SCAN single point in our DFT code (121 atoms): 610 s on 16 vCPUs (Intel Xeon)."]}